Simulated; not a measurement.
{"film": "amorphous In–Ga–Zn oxide (In:Ga:Zn = 2:1:2)", "defect": "an oxygen vacancy", "method": "Plane-wave PAW DFT in VASP 6.6.1, with the potentials In_d, Ga_d_GW, Zn, O and H, at 450 eV, in a periodic amorphous cell of about 72 metal atoms, made self-consistent at the one k-point (¼, ¼, ¼). Each run begins with a rough one in PBEsol, which in a charged cell gives a BRMIX warning, as it starts from neutral atoms. Every run is a single point at a structure that r²SCAN relaxed in our DFT code, in a cell that a learned potential had quenched. A defect's structure is a minimum from a search about one site. It needn't be the lowest there, nor its charge the stable one. The cell has one defect for about 100 O, and a uniform background cancels any charge. Its O are matched to the perfect film's by the least movement, which also names any vacant site, and a distance from the defect is from the nearest of that site and its H. r²SCAN and LAK are meta-GGAs, and HSE06 is a screened hybrid. A hyperfine coupling, as ESR or ENDOR sees it, is between the cell's one unpaired electron and a nucleus, with the atoms at rest, scalar relativity and no spin–orbit coupling. It has an isotropic (Fermi contact) part and a dipolar one, and its principal values include both. The core's polarisation is included for O, and left out for the metals. The nuclear g-factors are 5.586 for ¹H, −0.758 for ¹⁷O, 1.231 for ¹¹⁵In, 1.344 for ⁶⁹Ga and 0.350 for ⁶⁷Zn, from PySCF's table. An atom's spin is that within its own sphere, so the atoms' spins add up to less than one, and H's small sphere holds only about 37% of a neutral H atom's. The spread is the share of the atoms over which the spin lies, by the participation ratio of their spins' sizes. The pattern's standard deviation is that in field of all the ESR lines together, resolved splittings included, from the couplings of all the cell's In, Ga and H, taken as those isotopes, over all directions, at a g of 2 and in a much greater field. It isn't one line's width, and where one nucleus gives most of it, ESR may see separate lines. In, Ga and Zn count as bonded to O within 2.65, 2.35 and 2.5 Å, and to H within 2.45, 2.2 and 2.25, and H to O within 1.3.", "film's_making": "The film is modelled by 7 cubic, periodic and stoichiometric cells of 161 atoms, with no surface and no hydrogen of their own. A learned potential cooled each from a melt, at 10 K/ps from 1,900 to 700 K, at no pressure. 1 more of this film's cells was dropped for beginning to crystallise. r²SCAN relaxed the cells to zero pressure, though a cube keeps a shear stress of about 1 GPa, and aged them: it put a vacancy (neutral, and +2) or a proton at each O, or a hydride beside each metal atom, relaxed, undid that and relaxed again, and kept any form that was over 0.04 eV lower with no O–O or metal–metal bond. A wider search can still find lower ones. A sputtered or ALD film isn't made so, and its structure may differ.", "known_errors": "Such a form is almost never the stable one, and many sites have none. Of about 2,100, 99% lay over the mean of the two neighbouring charges in HSE06, and a neutral H atom by 1.7 to 3.2 eV. In eight small radicals in r²SCAN, each element's largest principal values were on average within 3% of those of PySCF with all electrons. In another, whose spin lies in a p orbital of O, r²SCAN's isotropic part there was 50% too large, and HSE06's 4%. At a Zn with spin in its d shell, the core's term that is left out can exceed the isotropic coupling. In six defects' cells in r²SCAN, four k-points moved the largest isotropic coupling by at most 3%, though in three the gap closed, so a larger cell, which wasn't tried, might not hold the electron so. LAK's and HSE06's values are at r²SCAN's structure, and would differ at their own. No second code has repeated a film.", "lab_check": "Against the largest principal values at ten nuclei, of interstitial Zn in ZnSe, H in CaF₂, muonium in MgO and the radicals ZnH, GaO and InO, HSE06's median miss was 5%, with eight within 30%, which passes our bars of 15% and three quarters. r²SCAN's was 5%, and LAK's 6%. But the only Ga and In among them, in GaO and InO, were 46 and 68% too small in HSE06, 30 and 44% in r²SCAN, and 10 and 12% in LAK. We found no measured coupling of a vacancy, or in a film.", "series": "Hyperfine couplings: oxygen vacancies in amorphous In–Ga–Zn oxide (In:Ga:Zn = 2:1:2)", "cell": {"name": "cell 6, site 87", "atoms_with_no_defect": "In28 Ga14 Zn28 O91", "side_Å": 12.82, "film's_density_g/cm³": 6.03}, "charge": "+1", "metals_about_the_vacant_site_in_the_perfect_film": "In3Zn", "atoms_within_4_Å_of_the_defect_or_described_below,_by_their_numbers_in_this_cell,_xyz_in_Å": "the vacant site: 0.00 0.00 0.00; In 0: 1.42 0.07 -1.37; Zn 46: -0.47 1.61 1.33; In 12: -2.13 -0.11 -0.54; O 93: -1.76 -1.30 1.09; In 14: 0.06 -2.24 1.38; O 79: 1.93 -1.06 1.44; O 156: -2.20 1.76 0.47; O 128: -1.84 -1.78 -1.78; O 89: 1.15 2.10 -2.19; O 76: -1.11 0.81 2.96; O 94: -1.96 1.13 -2.39; O 141: 0.58 -0.57 -3.26; O 152: 0.78 3.02 1.39; O 88: 3.35 0.96 -0.74; Zn 55: 3.36 0.30 1.15; O 137: 2.81 -1.61 -1.64; Ga 35: -0.67 2.43 -2.75; O 145: -0.31 -3.78 -0.11; Zn 69: -0.56 -3.18 -2.02; In 3: 2.86 -2.54 2.63; In 6: 4.64 -0.35 -1.85", "electrons": "one more than O²⁻, OH⁻, H⁻ and H₂ need", "spin's_spread": {"r²SCAN": 0.047, "LAK": 0.045, "HSE06": 0.039}, "atom_with_the_most_spin_in_its_sphere": {"r²SCAN": "In 0", "LAK": "In 0", "HSE06": "In 0"}, "nuclei,_which_are_any_H_and_the_atoms_with_the_most_spin_or_contact_density": [{"nucleus": "¹¹⁵In of atom 0", "neighbours": "O at 2.16, 2.20, 2.21 and 2.21 Å; nearest metal Zn at 3.07 Å", "from_the_defect_Å": 1.97, "in_the_perfect_film": "O at 2.08, 2.15, 2.15, 2.18 and 2.19 Å; nearest metal Zn at 3.05 Å", "moved_from_there_Å": 0.11, "spin_in_s,_p_and_d": {"r²SCAN": "0.115 0.088 0.002", "LAK": "0.124 0.096 -0.001", "HSE06": "0.134 0.087 0.004"}, "isotropic_coupling_MHz": {"r²SCAN": 3523, "LAK": 3584, "HSE06": 3755}, "principal_values_MHz": {"r²SCAN": [3434, 3436, 3699], "LAK": [3489, 3490, 3774], "HSE06": [3661, 3663, 3942]}}, {"nucleus": "¹⁷O of atom 141", "neighbours_(and_how_many_O_each_metal_has)": "Ga at 2.00 Å (5 O), Zn at 2.15 Å (5 O), In at 2.16 Å (4 O), In at 2.44 Å (6 O)", "from_the_defect_Å": 3.36, "in_the_perfect_film": "Ga at 2.00 Å (5 O), In at 2.15 Å (5 O), Zn at 2.16 Å (5 O), In at 2.43 Å (6 O)", "moved_from_there_Å": 0.07, "spin_in_s,_p_and_d": {"r²SCAN": "0.004 0.044 0.000", "LAK": "0.004 0.044 0.000", "HSE06": "0.004 0.043 0.000"}, "isotropic_coupling_MHz": {"r²SCAN": -30.8, "LAK": -32.2, "HSE06": -31.7}, "principal_values_MHz": {"r²SCAN": [-22.1, -22.3, -47.9], "LAK": [-24.0, -24.2, -48.5], "HSE06": [-23.0, -23.2, -49.0]}}, {"nucleus": "¹⁷O of atom 89", "neighbours_(and_how_many_O_each_metal_has)": "Ga at 1.92 Å (4 O), In at 2.11 Å (5 O), In at 2.21 Å (4 O)", "from_the_defect_Å": 3.25, "in_the_perfect_film": "Ga at 1.91 Å (4 O), In at 2.10 Å (5 O), In at 2.15 Å (5 O)", "moved_from_there_Å": 0.06, "spin_in_s,_p_and_d": {"r²SCAN": "0.004 0.036 0.000", "LAK": "0.004 0.039 0.000", "HSE06": "0.004 0.036 0.000"}, "isotropic_coupling_MHz": {"r²SCAN": -33.3, "LAK": -34.9, "HSE06": -35.0}, "principal_values_MHz": {"r²SCAN": [-26.0, -26.2, -47.7], "LAK": [-27.7, -27.8, -49.3], "HSE06": [-27.7, -27.8, -49.6]}}, {"nucleus": "⁶⁷Zn of atom 46", "neighbours": "O at 1.88, 1.93 and 1.94 Å; nearest metal In at 3.00 Å", "from_the_defect_Å": 2.14, "in_the_perfect_film": "O at 1.93, 1.97, 2.01 and 2.02 Å; nearest metal In at 2.92 Å", "moved_from_there_Å": 0.25, "spin_in_s,_p_and_d": {"r²SCAN": "0.003 0.008 0.009", "LAK": "0.002 0.008 0.010", "HSE06": "0.004 0.009 0.007"}, "isotropic_coupling_MHz": {"r²SCAN": 14.3, "LAK": 6.4, "HSE06": 14.9}, "principal_values_MHz": {"r²SCAN": [10.9, 12.8, 19.3], "LAK": [2.5, 4.6, 12.0], "HSE06": [11.7, 13.2, 19.7]}}, {"nucleus": "¹¹⁵In of atom 3", "neighbours": "O at 2.06, 2.11, 2.12, 2.14 and 2.18 Å; nearest metal Zn at 3.00 Å", "from_the_defect_Å": 4.64, "in_the_perfect_film": "O at 2.04, 2.06, 2.14, 2.18 and 2.20 Å; nearest metal Zn at 3.02 Å", "moved_from_there_Å": 0.05, "spin_in_s,_p_and_d": {"r²SCAN": "0.003 0.003 0.001", "LAK": "0.003 0.004 0.001", "HSE06": "0.003 0.003 0.001"}, "isotropic_coupling_MHz": {"r²SCAN": 90.9, "LAK": 81.0, "HSE06": 82.0}, "principal_values_MHz": {"r²SCAN": [86.4, 86.7, 99.5], "LAK": [76.1, 76.4, 90.6], "HSE06": [77.8, 78.0, 90.3]}}, {"nucleus": "¹¹⁵In of atom 6", "neighbours": "O at 2.07, 2.14, 2.15, 2.16 and 2.22 Å; nearest metal Ga at 2.93 Å", "from_the_defect_Å": 5.01, "in_the_perfect_film": "O at 2.07, 2.14, 2.15, 2.15 and 2.24 Å; nearest metal Ga at 2.94 Å", "moved_from_there_Å": 0.02, "spin_in_s,_p_and_d": {"r²SCAN": "0.002 0.000 0.000", "LAK": "0.002 0.000 0.000", "HSE06": "0.002 0.000 0.000"}, "isotropic_coupling_MHz": {"r²SCAN": 52.8, "LAK": 41.5, "HSE06": 48.5}, "principal_values_MHz": {"r²SCAN": [52.2, 52.6, 53.6], "LAK": [40.9, 41.4, 42.2], "HSE06": [47.9, 48.2, 49.5]}}], "ESR_pattern's_standard_deviation_mT": {"whole": {"r²SCAN": 361.9, "LAK": 368.2, "HSE06": 385.8}, "without_the_nucleus_that_adds_most": {"r²SCAN": 12.8, "LAK": 11.5, "HSE06": 11.9}}, "run_times": ["r²SCAN single point with spin, and hyperfine couplings, in VASP (160 atoms): 2,174 s on 16 vCPUs (AMD EPYC).", "LAK single point with spin, and hyperfine couplings, in VASP (160 atoms): 2,559 s on 16 vCPUs (AMD EPYC).", "HSE06 single point with spin, and hyperfine couplings, in VASP (160 atoms): 3,177 s on 32 vCPUs (AMD EPYC)."]}